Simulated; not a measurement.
{"formula": "MgCd3Se4", "space_group": "P-43m", "property": "electric field gradients and quadrupole couplings", "method": {"name": "r²SCAN+rVV10", "program": "dft", "known_error": "In our tests on 74 crystals, 83 quadrupole couplings of various elements lay typically 10% from the measured ones, and within 25% four times in five, though small ones can be far off."}, "notes": ["The gradients are for atoms at rest. Vzz is the tensor's principal value of largest size.", "The remaining notes are on the crystal's structure and ground state.", "The gap in r²SCAN+rVV10 is typically 20 to 30% too narrow, by our tests."], "structure": {"cell": {"a": 6.057}, "sites": [["Mg", "1a", 0, 0, 0], ["Cd", "3c", 0, 0.5, 0.5], ["Se", "4e", 0.2446, 0.2446, 0.2446]], "relaxed_in": "r²SCAN+rVV10", "starting_structure": "a calculated one from the Open Quantum Materials Database"}, "values": {"sites": {"Mg": {"Vzz_1e21_V_per_m2": 0.0}, "Cd": {"Vzz_1e21_V_per_m2": 1.18, "asymmetry": 0.0, "Vzz_axis": "along ⟨100⟩"}, "Se": {"Vzz_1e21_V_per_m2": -6.15, "asymmetry": 0.0}}}, "ground_state": {"method": "r²SCAN+rVV10", "program": "dft", "energy_above_hull_meV_per_atom": 8, "magnetic_order": "none"}, "run_times": {"this_property": ["r²SCAN+rVV10 single point with electric field gradients (8 atoms, 256 k-points): 6 s on 4 vCPUs (AMD EPYC)."]}}